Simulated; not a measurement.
{"formula": "AlO(OH)", "space_group": "Pmn2_1", "property": "the elastic constants, and the bulk, shear and Young's moduli", "method": {"name": "small strains, starting from the crystal as relaxed in MS2", "program": "VASP 6.6.1", "run_in": "MS2", "as_run": ["VASP strained the relaxed crystal, in MS2."], "in_general": "The cell is strained slightly along each independent direction, its atoms are relaxed, and the elastic constants are read from the stresses, in the ground state's own method and magnetic order. The moduli are Hill's means for a dense polycrystal at 0 K. They say how a perfect crystal gives at first, and nothing of when it yields or breaks. Our DFT code, VASP or ABINIT gives the forces and stresses, and our own scripts fit the constants to them. Outside our DFT code they also relax the atoms, and they correct VASP's stress for its cutoff."}, "notes": ["VASP strained the relaxed crystal, in MS2."], "values": {"bulk_modulus_in_GPa": 168, "shear_modulus_in_GPa": 136, "Young's_modulus_in_GPa": 322}, "structure": {"cell": {"a": 2.83, "b": 4.259, "c": 4.724}, "sites": [["Al", "2a", 0, 0.2187, 0], ["O", "2a", 0, -0.0046, 0.3365], ["O", "2a", 0, 0.5067, 0.6471], ["H", "2a", 0, 0.3188, 0.5201]], "relaxed_in": "MS2", "starting_structure": "a measured one from the Crystallography Open Database"}, "notes_on_the_results": {"notes": ["Elastic constants in GPa (atoms relaxed under strains of about 1%, x along a and y in the plane of a and b): C₁₁ = 428, C₁₂ = 75.6, C₁₃ = 109, C₂₂ = 325, C₂₃ = 42.2, C₃₃ = 334, C₄₄ = 149, C₅₅ = 129, C₆₆ = 121.", "A polycrystal, by Hill's mean: bulk modulus 168 GPa, shear modulus 136 GPa, Young's modulus 322 GPa, Poisson's ratio 0.18."]}, "run_times": {"this_calculation": ["The learned potential PET-OMat, finite-difference Hessian to precondition DFT's relaxation, 7 runs (8 atoms): 14 to 18 s each on 4 vCPUs (AMD EPYC), summing to 1.9 min.", "VASP, MS2 relaxation in a fixed cell for the elastic constants, 6 runs (8 atoms, 320 k-points): from 63 s to 90 s (both of those: 3 steps) on 16 vCPUs, summing to 7.2 min.", "VASP, MS2 relaxation in a fixed cell for the elastic constants (8 atoms, 320 k-points, 2 steps): 60 s on 4 vCPUs (AMD EPYC).", "Together these used 2.1 vCPU-hours."]}}